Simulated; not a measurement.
{"material": "amorphous Al₅₇Mg₃₃Si₁₀ oxide", "nominal_atomic_percent": {"Al": 23.9, "Mg": 13.84, "O": 58.07, "Si": 4.19}, "how_its_cells_were_made": "The learned potential PET-MAD-S 1.6 cooled 6 melts of about 100 atoms (starting temperature 3200 to 3500 K) at 70 to 77 K/ps, with its pressure corrected to DFT's, to 45% of their starting temperature, and then to 300 K in a few ps. VASP, in r²SCAN+rVV10 without spin, then relaxed each glass's atoms and volume at 0 K. Springs kept the hot anions from pairing. So fast a quench leaves more disorder than a real glass has, and the composition may really crystallise or unmix.", "cell": "Number 1 of 6. One cell's values scatter about the glass's.", "atoms_in_the_cell": {"Al": 24, "Mg": 14, "O": 58, "Si": 4}, "structure": {"method": "A learned potential's quench, last relaxed in r²SCAN+rVV10 by our DFT code.", "cubic_cell_side_angstrom": 10.374, "positions_angstrom": {"Al": [[2.25, 6.03, 6.77], [7.44, 4.06, 7.17], [7.35, 2.67, 10.13], [4.2, 1.97, 4.28], [9.56, 2.06, 1.83], [0.17, 7.82, 8.91], [8.4, 6.79, 6.99], [0.34, 7.62, 4.68], [2.91, 4.07, 9.87], [7.98, 9.77, 6.04], [8.27, 10.17, 3.22], [6.02, 0.23, 0.91], [0.2, 4.09, 7.83], [3.57, 6.18, 1.48], [7.13, 7.94, 1.21], [2.19, 3.23, 2.3], [1.89, 5.83, 3.51], [1.72, 3.14, 5.34], [5.17, 3.51, 1.74], [9.19, 1.77, 6.18], [5.44, 7.02, 6.51], [5.47, 6.3, 3.28], [4.24, 9.21, 7.59], [0.82, 0.07, 5.89]], "Mg": [[7.05, 8.38, 8.85], [0.32, 2.1, 9.69], [4.07, 1.48, 9.58], [2.66, 7.44, 9.62], [7.8, 7.25, 3.98], [1.29, 0.47, 3.07], [0.53, 5.36, 0.64], [4.21, 3.83, 6.98], [5.67, 9.51, 3.86], [8.25, 5.6, 9.49], [0.17, 8.36, 1.64], [3.08, 8.24, 4.55], [7.32, 2.6, 4.21], [5.37, 6.04, 9.16]], "O": [[6.78, 5.8, 7.29], [7.33, 8.3, 6.87], [6.88, 9.33, 0.13], [3.4, 2.79, 5.6], [3.99, 5.8, 6.9], [4.96, 5.24, 1.95], [2.76, 1.8, 3.26], [9.62, 10.25, 6.52], [7.38, 5.59, 2.98], [6.84, 3.75, 1.12], [7.53, 9.11, 4.47], [0.62, 1.75, 5.3], [0.56, 6.97, 3.07], [2.1, 5.15, 1.75], [8.35, 1.0, 4.67], [0.44, 9.54, 9.0], [5.41, 2.87, 3.36], [3.8, 9.48, 3.24], [0.72, 7.22, 0.09], [8.6, 8.4, 2.19], [5.94, 1.69, 10.33], [3.08, 9.2, 8.94], [1.49, 4.39, 6.66], [9.2, 5.17, 7.63], [1.11, 4.15, 9.46], [3.58, 5.72, 10.03], [5.18, 7.8, 8.25], [3.53, 6.6, 3.35], [7.3, 0.74, 7.02], [1.48, 7.02, 7.97], [5.92, 2.93, 6.79], [6.72, 0.35, 2.5], [1.74, 9.61, 1.64], [3.92, 3.29, 8.75], [6.0, 7.84, 2.55], [7.37, 3.87, 8.92], [8.65, 3.25, 2.8], [8.29, 3.3, 5.84], [5.32, 0.87, 5.18], [4.83, 0.53, 7.78], [3.52, 7.87, 1.0], [6.85, 6.72, 10.29], [4.37, 8.5, 5.98], [6.0, 6.57, 4.9], [0.79, 2.62, 1.46], [9.76, 0.47, 2.51], [9.05, 5.07, 0.86], [2.12, 10.31, 6.99], [10.02, 2.44, 7.76], [4.25, 0.04, 0.84], [8.89, 2.0, 0.21], [1.08, 9.27, 4.59], [3.55, 3.17, 1.01], [2.05, 1.23, 9.38], [9.25, 7.1, 5.44], [8.89, 7.42, 8.64], [1.8, 6.72, 5.22], [1.66, 4.12, 3.88]], "Si": [[8.02, 4.53, 1.98], [3.33, 9.35, 1.67], [5.81, 1.29, 6.72], [1.84, 10.22, 8.61]]}}, "density": {"method": "The volume that VASP's r²SCAN+rVV10 gave after the learned potential's quench.", "known_error": "It was 4% from the measured density (root mean square) in 45 oxide glasses and dense films.", "g_per_cm3": 3.02}, "thermal_conductivity": {"method": "Calculated by the harmonic theory of Allen and Feldman, in r²SCAN+rVV10 without spin, by our plane-wave PAW DFT code. That relaxed the cell's atoms again at its volume, to 0.003 eV/Å, and found its force constants by perturbation theory, at 500 eV and Γ. They were interpolated to 4×4×4 wavevectors, with the long-ranged forces of the Born charges. A mode's diffusivity sums its couplings to the others by the heat flux, and we gave that sum's delta function a Gaussian's standard deviation of 1.4 meV, which is four spacings of the lower half of the modes. The modes have Bose–Einstein statistics, and the structure is frozen at every temperature. Anharmonicity, the long free paths of sound waves, any electrons' heat and a film's interfaces are left out.", "known_error": "It usually reads low, and it failed its check on films. For about 55 bulk oxide glasses at room temperature, it gave a median 0.8 of the measured value, and 0.65 to 1.1 for eight in ten. About a quarter of those were measured as diffusivities, which we multiplied by our own heat capacities. For 19 oxide and nitride films the median was 0.8 too, but that range was 0.5 to 1.6, and it predicted the changes between one laboratory's films no better than assuming none. In–Zn and In–Ga–Zn oxides read 0.45 to 0.75, and no oxide of Hf or Zr could be checked. Other temperatures are nearly unchecked, and the cold values can be much lower still, as Si₃N₄'s was at 100 K.", "at_300_k_w_per_m_k": 1.43, "along_x_y_and_z_at_300_k_w_per_m_k": [1.47, 1.36, 1.45], "by_temperature_w_per_m_k": {"100 K": 0.583, "150 K": 0.905, "200 K": 1.14, "250 K": 1.31, "300 K": 1.43, "400 K": 1.58, "500 K": 1.66, "600 K": 1.72}}, "dielectric_response": {"method": "Perturbation theory in r²SCAN+rVV10 by our DFT code, on a shifted 2×2×2 mesh, with the ions' part from the harmonic modes at Γ. One soft mode can dominate that part in a cell.", "known_error": "These weren't themselves checked against measurements. In 356 oxide cells both constants were a median 2% above those of a method in VASP, whose static constant erred by about 25% against measured oxides. That one was 1.6 to 1.8 times too high for five of nine films with much La or Zr, and only 0.4 to 0.6 of the four highest measured constants, those of Nb₂O₅, SrTa₂O₆, LaLuO₃ and a bismuth borate.", "electronic_dielectric_constant": 2.74, "static_dielectric_constant": 9.38, "mean_born_charges_e": {"Al": 2.66, "Mg": 2.03, "O": -1.8, "Si": 3.04}}, "run_times": ["r²SCAN+rVV10 relaxation, perturbation theory with a field and Allen–Feldman sums in our DFT code (100 atoms): 424 s on 16 vCPUs (AMD EPYC)."]}